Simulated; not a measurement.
{"molecule": "W(CO)5(N2)", "what": "How pentacarbonyl(dinitrogen)tungsten ionises, takes up an electron and breaks into ions, in the gas", "formula": "C5N2O5W", "ligands": {"CO": "carbonyl", "N2": "dinitrogen"}, "about": "Each species is calculated as one molecule in vacuum, in its lowest form found. Molecules are chosen to fill series, and some have never been made.", "series": ["The ions of M(CO)5(N2), in the gas", "The ions of W(CO)5L (L neutral), in the gas", "The ions of W(CO)ₙ(N2), in the gas", "Ions by the loss of CO from M(CO)5(N2), in the gas", "Ions by the loss of CO from W(CO)5L (L neutral), in the gas", "Ions by the loss of CO from W(CO)ₙ(N2), in the gas", "Ions by the loss of N2 from M(CO)5(N2), in the gas", "Ions by the loss of L from W(CO)5L (L neutral), in the gas", "Ions by the loss of N2 from W(CO)ₙ(N2), in the gas"], "method": {"program": "PySCF 2.15.1, with density fitting. Our own code converges most of its orbitals, by direct minimisation, moves the atoms, and does some of its sums in a faster order.", "structures": "Relaxed in ωB97X-D3(BJ) and def2-TZVP (def2-SVP on C and H past 12 atoms), with core potentials beyond Kr, and with diffuse s and p functions for an anion. Differences of its forces gave the harmonic vibrations. Hirshfeld's charges and spins rest on spherical, spin-restricted Hartree–Fock atoms in their ground configurations, with fractional fillings.", "search": "A neutral's shapes, conformers and spins were searched with the learned potential OrbMol-v2, and then with DFT. Each ion was relaxed in its likely spins, first in def2-SVP, from the neutral's structure, from forms that the potential proposed and, with up to 8 atoms, from stretched and bent ones. It's the lowest form that any start reached, even if its bonds changed. Other isomers weren't searched for, and may lie lower.", "energies": "Differences of single points on those structures, with all electrons and scalar relativity (X2C), in x2c-TZVPPall with diffuse s, p and d functions (on H, x2c-TZVPall with a diffuse s). Each electronic state is the lowest found in ωB97X-D3(BJ), and the other methods start from it. Open shells are unrestricted, and so is a singlet where that was found to lower it. The main method is ωB97M-V, whose VV10 term is added after convergence, and B2GP-PLYP is a double hybrid. Each species has the spin that is lowest in ωB97M-V, unless all three other functionals put another lower. PBE0, and r²SCAN more so, tend to spread a hole or an extra electron too widely, which makes such ions too stable. An anion counts only if it holds its electron, in ωB97M-V and at its own structure, since the energy of one that doesn't depends on the basis.", "shared_terms": "Every method's value includes the same spin–orbit shift, from two-component X2C with Boettger's screening, in a split-valence basis, with 30% exact and 70% non-collinear Slater exchange, whose spin part is scaled where a transition metal's spin would otherwise change. In tests that scaling itself lowered a state by up to 0.14 eV (2% of an ionisation energy), and which states had it isn't recorded. The shift can also miss much of a degenerate level's lowering, which matters most in small radicals of heavy metals. Adiabatic values and thresholds are for 0 K, with the same unscaled zero-point energies. Vertical ones have none. An affinity is positive where the anion lies below the neutral.", "neutrals_whose_search_was_refined_in_PBE0-D3(BJ)_in_dft": ["W(CO)5(N2)", "W(CO)4(N2)", "CO", "W(CO)5", "N2"]}, "checks_against_measurements": ["On 24 measured vertical ionisation energies of transition metals' compounds (d⁰ and d¹⁰ halides and oxides, metallocenes and two carbonyls), ωB97M-V is off by a mean of 0.22 eV (2.3%), which passes the limit of 5% that was set beforehand, as do its trends. It had no case like this one, so this counts as unchecked.", "On 23 measured adiabatic ionisation energies of transition metals' compounds (small oxides, carbonyls, Cp compounds and three monofluorides), ωB97M-V is off by a mean of 0.22 eV (2.9%), which passes the limit of 5% that was set beforehand, as do its trends. It had no case like this one, so this counts as unchecked.", "On 36 measured adiabatic electron affinities of transition metals' compounds (mostly oxides and carbonyls, with only two halides), ωB97M-V is off by a mean of 0.20 eV (9.8%), which passes the limit of 12% that was set beforehand, as do its trends. It had no case like this one, so this counts as unchecked.", "On 14 measured vertical detachment energies (two thirds of them of metal halides' closed-shell anions), ωB97M-V is off by a mean of 0.13 eV (2.7%), but that is too few to judge. It gave no value for 1 more. Its mean signed error is -2.0%, and its largest is 0.22 eV. Its differences between related molecules are 17% off, and 5 of the 5 that are clearly not zero have the right sign. The other methods' mean errors are PBE0-D3(BJ) 11.1% on 14, r²SCAN-D4 15.0% on 14, B2GP-PLYP-D3(BJ) 5.4% on 14, CCSD(T) 1.2% on 14.", "On 16 measured thresholds of dissociative ionisation (of halomethanes, three hydrides and three carbonyls), ωB97M-V is off by a mean of 0.25 eV (2.1%), which passes the limit of 3% that was set beforehand, as do its trends. It had no case like this one, so this counts as unchecked.", "Vertical affinities and the other thresholds have no check of their own."], "check_of_the_search": "120 of these molecules, of up to 25 atoms, were drawn at random and calculated again from other starts, with twice the search. Of 63 main-group ones, 59 kept their ionisation energies and adiabatic affinity within 0.05 eV (about 0.5% of an ionisation energy), and in 1 a value changed by over 0.2 eV or only one search found the ion. Of 57 with a transition metal, 54 kept their ionisation energies and adiabatic affinity within 0.05 eV (about 0.5% of an ionisation energy), and in none a value changed by over 0.2 eV or only one search found the ion.", "check_in_a_second_code": "Psi4 1.11 repeated ωB97M-V's single points for 56 small molecules drawn at random, from its own first guess and with no search for the electronic state. Of 99 adiabatic ionisation energies and affinities, 88 agree within 0.02 eV (about 0.2% of an ionisation energy, or 1% of an affinity), and 9 differ by over 0.1 eV. In 8 of those Psi4's total energies are the higher, as they would be if it stopped in a higher state. The median difference is 0.3 meV. ", "doubts": ["Some of these results are doubtful; see the notes after them."], "ionisation": {"vertical_ionisation_energy": {"eV": {"ωB97M-V": 7.97, "PBE0-D3(BJ)": 8.36, "r²SCAN-D4": 8.49, "B2GP-PLYP-D3(BJ)": 8.37}, "agreement": "They agree on its sign, and span 0.52 eV (7% of ωB97M-V's).", "of_which_eV": {"spin–orbit": -0.1}}, "adiabatic_ionisation_energy": {"eV": {"ωB97M-V": 7.79, "PBE0-D3(BJ)": 8.29, "r²SCAN-D4": 8.49, "B2GP-PLYP-D3(BJ)": 8.31}, "agreement": "They agree on its sign, and span 0.70 eV (9% of ωB97M-V's).", "of_which_eV": {"zero-point": -0.03, "spin–orbit": -0.04}}, "the_ion's_relaxation_from_the_neutral's_structure_in_ωB97M-V_eV": -0.21, "the_orbital_that_is_emptied_in_ωB97M-V": {"percent_on": {"W 5d": 63, "O 2p": 18, "C 2p": 12, "N 2p": 5}, "rms_radius_Å": 2.0, "without_that_electron_it_is_a": "doublet"}}, "attachment": {"vertical_electron_affinity": {"eV": {"ωB97M-V": 0.36, "PBE0-D3(BJ)": 0.68, "r²SCAN-D4": 0.8, "B2GP-PLYP-D3(BJ)": 0.4}, "agreement": "They agree on its sign, and span 0.44 eV (122% of ωB97M-V's).", "of_which_eV": {"spin–orbit": 0.0}}, "adiabatic_electron_affinity": {"the_ion_is": "loosely held pieces", "eV": {"ωB97M-V": 1.15, "PBE0-D3(BJ)": 1.24, "r²SCAN-D4": 1.32, "B2GP-PLYP-D3(BJ)": 1.1}, "agreement": "They agree on its sign, and span 0.22 eV (19% of ωB97M-V's).", "of_which_eV": {"zero-point": 0.09, "spin–orbit": 0.0}}, "anion's_vertical_detachment_energy": {"the_ion_is": "loosely held pieces", "eV": {"ωB97M-V": 2.33, "PBE0-D3(BJ)": 2.47, "r²SCAN-D4": 2.5, "B2GP-PLYP-D3(BJ)": 2.33}, "agreement": "They agree on its sign, and span 0.17 eV (7% of ωB97M-V's).", "of_which_eV": {"spin–orbit": -0.01}}, "the_ion's_relaxation_from_the_neutral's_structure_in_ωB97M-V_eV": -0.7, "the_extra_electron's_orbital_in_the_relaxed_anion_in_ωB97M-V": {"percent_on": {"C 2p": 46, "W 5d": 20, "O 2p": 19, "W 6s": 4, "beyond the free atoms' filled and partly filled shells": 7}, "rms_radius_Å": 2.2, "without_that_electron_it_is_a": "singlet"}, "notes": ["W(CO)5(N2)⁻ has 1 stretched or broken W–N bond (4.50 Å). Without the long bond, its pieces are C5O5W (Hirshfeld charge -0.99) and N2 (Hirshfeld charge -0.01).", "A spectrum is unlikely to show the adiabatic value, since that form is so unlike the neutral, and a barrier may lie between them."]}, "breaking": {"a_threshold_is": "The least energy that an electron has to bring, for two parts at rest in their lowest forms. An ion can appear later than that, since no barrier or rate of breaking is calculated, and attachment happens only at the molecule's resonances, which aren't calculated either. A negative threshold means that the step gives out energy. To break a bond into neutrals or an ion pair, an electron usually has to excite the molecule first, which can take several eV more than the energy given. Only the breaks that are listed were calculated, and another, such as one within a ligand or the loss of H2 or HX, may need less.", "breaks": [{"parts": [{"species": "W(CO)4(N2)", "name": "tetracarbonyl(dinitrogen)tungsten", "spins": {"W(CO)4(N2)": "singlet", "W(CO)4(N2)⁺": "doublet", "W(CO)4(N2)⁻": "doublet"}, "in_ωB97M-V_eV": {"adiabatic ionisation energy": 7.7, "adiabatic electron affinity": 1.87}}, {"species": "CO", "name": "carbon monoxide", "spins": {"CO": "singlet", "CO⁺": "doublet"}, "in_ωB97M-V_eV": {"adiabatic ionisation energy": 14.21}, "notes": ["No form of CO⁻ was found that holds its electron and lies less than 1 eV above CO, in ωB97X-D3(BJ) and without zero-point energy."]}], "thresholds": [{"bond dissociation energy at 0 K": "W(CO)5(N2) → W(CO)4(N2) + CO", "eV": {"ωB97M-V": 1.83, "PBE0-D3(BJ)": 2.0, "r²SCAN-D4": 2.03, "B2GP-PLYP-D3(BJ)": 2.01}, "agreement": "They agree on its sign, and span 0.20 eV (11% of ωB97M-V's).", "of_which_eV": {"zero-point": -0.08, "spin–orbit": -0.02}}, {"dissociative ionisation": "e⁻ + W(CO)5(N2) → W(CO)4(N2)⁺ + CO + 2 e⁻", "eV": {"ωB97M-V": 9.53, "PBE0-D3(BJ)": 10.16, "r²SCAN-D4": 10.38, "B2GP-PLYP-D3(BJ)": 10.22}, "agreement": "They agree on its sign, and span 0.85 eV (9% of ωB97M-V's).", "of_which_eV": {"zero-point": -0.11, "spin–orbit": -0.05}, "dissociation_energy_of_W(CO)5(N2)⁺_into_these_in_ωB97M-V_eV": 1.74}, {"dissociative ionisation": "e⁻ + W(CO)5(N2) → W(CO)4(N2) + CO⁺ + 2 e⁻", "eV": {"ωB97M-V": 16.05, "PBE0-D3(BJ)": 15.97, "r²SCAN-D4": 15.86, "B2GP-PLYP-D3(BJ)": 16.03}, "agreement": "They agree on its sign, and span 0.19 eV (1% of ωB97M-V's).", "of_which_eV": {"zero-point": -0.07, "spin–orbit": -0.02}, "dissociation_energy_of_W(CO)5(N2)⁺_into_these_in_ωB97M-V_eV": 8.25}, {"dissociative attachment": "e⁻ + W(CO)5(N2) → W(CO)4(N2)⁻ + CO", "eV": {"ωB97M-V": -0.04, "PBE0-D3(BJ)": -0.11, "r²SCAN-D4": -0.24, "B2GP-PLYP-D3(BJ)": 0.01}, "agreement": "They leave its sign open, as one is within 0.05 eV of zero, and span 0.25 eV.", "of_which_eV": {"zero-point": -0.11, "spin–orbit": -0.01}, "dissociation_energy_of_W(CO)5(N2)⁻_into_these_in_ωB97M-V_eV": 1.12}, {"ion pair": "e⁻ + W(CO)5(N2) → W(CO)4(N2)⁻ + CO⁺ + e⁻", "eV": {"ωB97M-V": 14.17, "PBE0-D3(BJ)": 13.86, "r²SCAN-D4": 13.6, "B2GP-PLYP-D3(BJ)": 14.04}, "agreement": "They agree on its sign, and span 0.57 eV (4% of ωB97M-V's).", "of_which_eV": {"zero-point": -0.11, "spin–orbit": -0.01}}]}, {"parts": [{"species": "W(CO)5", "name": "pentacarbonyltungsten", "spins": {"W(CO)5": "singlet", "W(CO)5⁺": "doublet", "W(CO)5⁻": "doublet"}, "in_ωB97M-V_eV": {"adiabatic ionisation energy": 7.9, "adiabatic electron affinity": 2.07}}, {"species": "N2", "name": "nitrogen", "spins": {"N2": "singlet", "N2⁺": "doublet"}, "in_ωB97M-V_eV": {"adiabatic ionisation energy": 15.95}, "notes": ["No form of N2⁻ was found that holds its electron and lies less than 1 eV above N2, in ωB97X-D3(BJ) and without zero-point energy."]}], "thresholds": [{"bond dissociation energy at 0 K": "W(CO)5(N2) → W(CO)5 + N2", "eV": {"ωB97M-V": 0.96, "PBE0-D3(BJ)": 1.07, "r²SCAN-D4": 1.13, "B2GP-PLYP-D3(BJ)": 1.12}, "agreement": "They agree on its sign, and span 0.17 eV (18% of ωB97M-V's).", "of_which_eV": {"zero-point": -0.07, "spin–orbit": -0.02}}, {"dissociative ionisation": "e⁻ + W(CO)5(N2) → W(CO)5⁺ + N2 + 2 e⁻", "eV": {"ωB97M-V": 8.86, "PBE0-D3(BJ)": 9.42, "r²SCAN-D4": 9.66, "B2GP-PLYP-D3(BJ)": 9.52}, "agreement": "They agree on its sign, and span 0.80 eV (9% of ωB97M-V's).", "of_which_eV": {"zero-point": -0.1, "spin–orbit": -0.05}, "dissociation_energy_of_W(CO)5(N2)⁺_into_these_in_ωB97M-V_eV": 1.07}, {"dissociative ionisation": "e⁻ + W(CO)5(N2) → W(CO)5 + N2⁺ + 2 e⁻", "eV": {"ωB97M-V": 16.91, "PBE0-D3(BJ)": 16.81, "r²SCAN-D4": 16.69, "B2GP-PLYP-D3(BJ)": 16.69}, "agreement": "They agree on its sign, and span 0.22 eV (1% of ωB97M-V's).", "of_which_eV": {"zero-point": -0.07, "spin–orbit": -0.02}, "dissociation_energy_of_W(CO)5(N2)⁺_into_these_in_ωB97M-V_eV": 9.12}, {"dissociative attachment": "e⁻ + W(CO)5(N2) → W(CO)5⁻ + N2", "eV": {"ωB97M-V": -1.11, "PBE0-D3(BJ)": -1.18, "r²SCAN-D4": -1.26, "B2GP-PLYP-D3(BJ)": -1.03}, "agreement": "They agree on its sign, and span 0.23 eV (21% of ωB97M-V's).", "of_which_eV": {"zero-point": -0.1, "spin–orbit": -0.01}, "dissociation_energy_of_W(CO)5(N2)⁻_into_these_in_ωB97M-V_eV": 0.04}, {"ion pair": "e⁻ + W(CO)5(N2) → W(CO)5⁻ + N2⁺ + e⁻", "eV": {"ωB97M-V": 14.84, "PBE0-D3(BJ)": 14.55, "r²SCAN-D4": 14.3, "B2GP-PLYP-D3(BJ)": 14.53}, "agreement": "They agree on its sign, and span 0.54 eV (4% of ωB97M-V's).", "of_which_eV": {"zero-point": -0.11, "spin–orbit": -0.01}}]}], "notes": ["In ωB97M-V the lowest dissociative ionisation here is e⁻ + W(CO)5(N2) → W(CO)5⁺ + N2 + 2 e⁻, at 8.86 eV. It's the lowest in the other methods too.", "In ωB97M-V the lowest dissociative attachment here is e⁻ + W(CO)5(N2) → W(CO)5⁻ + N2, at -1.11 eV. It's the lowest in the other methods too."]}, "structures": [{"species": "W(CO)5(N2)", "spin": "singlet", "in_ωB97X-D3(BJ)": {"parts": [{"part": "W", "count": 1, "Hirshfeld_charge_e": 0.03}, {"part": "CO", "count": 1, "distances_Å": {"W–C": 2.008}, "Hirshfeld_charge_e": -0.06}, {"part": "CO", "count": 4, "distances_Å": {"W–C": 2.064}, "Hirshfeld_charge_e": -0.01}, {"part": "N2", "count": 1, "distances_Å": {"W–N": 2.165}, "Hirshfeld_charge_e": 0.06}], "angles_degrees": {"C–W–C": [89, 90, 178, 179], "C–W–N": [91, 180]}, "zero_point_energy_eV": 1.353, "atoms_Å": "W 0.000 0.000 0.000; C 0.127 1.237 -1.576; O 0.197 1.944 -2.478; C -1.629 -0.912 -0.881; O -2.527 -1.396 -1.395; C -1.258 1.353 0.921; O -1.952 2.123 1.400; C 1.258 -1.317 -0.972; O 1.955 -2.021 -1.539; C 1.633 0.942 0.841; O 2.538 1.483 1.280; N -0.137 -1.333 1.701; N -0.206 -2.007 2.562"}}, {"species": "W(CO)5(N2)⁺", "spin": "doublet", "⟨S²⟩_in_ωB97M-V": 0.75, "starts_relaxed": {"by the learned potential": 24, "by DFT": 2}, "in_ωB97X-D3(BJ)": {"parts": [{"part": "W", "count": 1, "Hirshfeld_charge_e": 0.19, "Hirshfeld_spin": 0.65}, {"part": "CO", "count": 1, "distances_Å": {"W–C": 2.071}, "Hirshfeld_charge_e": 0.13, "Hirshfeld_spin": 0.12}, {"part": "CO", "count": 4, "distances_Å": {"W–C": 2.105}, "Hirshfeld_charge_e": 0.12, "Hirshfeld_spin": 0.04}, {"part": "N2", "count": 1, "distances_Å": {"W–N": 2.201}, "Hirshfeld_charge_e": 0.18, "Hirshfeld_spin": 0.06}], "angles_degrees": {"C–W–C": [84, 90, 96, 180], "C–W–N": [90, 180]}, "zero_point_energy_eV": 1.321, "atoms_Å": "W 0.000 0.000 0.000; C 0.121 1.274 -1.628; O 0.183 1.970 -2.518; C -1.602 -1.009 -0.921; O -2.450 -1.546 -1.439; C -1.198 1.412 1.003; O -1.826 2.189 1.532; C 1.200 -1.406 -1.010; O 1.833 -2.154 -1.572; C 1.602 1.011 0.919; O 2.453 1.571 1.408; N -0.135 -1.354 1.731; N -0.201 -2.026 2.589"}}, {"species": "W(CO)5(N2)⁻", "spin": "doublet", "⟨S²⟩_in_ωB97M-V": 0.77, "spins_relaxed": ["doublet", "quartet"], "starts_relaxed": {"by the learned potential": 18, "by DFT": 4}, "in_ωB97X-D3(BJ)": {"parts": [{"part": "W", "count": 1, "Hirshfeld_charge_e": -0.06, "Hirshfeld_spin": 0.36}, {"part": "CO", "count": 1, "distances_Å": {"W–C": 1.947}, "Hirshfeld_charge_e": -0.23, "Hirshfeld_spin": -0.07}, {"part": "CO", "count": 4, "distances_Å": {"W–C": 2.038}, "Hirshfeld_charge_e": -0.18, "Hirshfeld_spin": 0.17}, {"part": "N2", "count": 1, "distances_Å": {"W–N": 4.495}, "Hirshfeld_charge_e": -0.01, "Hirshfeld_spin": 0.01}], "angles_degrees": {"C–W–C": [89, 90, 95, 171], "C–W–N": [51, 52, 122, 124]}, "zero_point_energy_eV": 1.263, "atoms_Å": "W 0.000 0.000 0.000; C -0.825 1.186 -1.306; O -1.318 1.897 -2.088; C -1.401 -1.466 -0.202; O -2.196 -2.303 -0.314; C -1.028 0.761 1.586; O -1.612 1.191 2.492; C 1.175 -0.962 -1.364; O 1.843 -1.510 -2.138; C 1.547 1.264 0.418; O 2.427 1.981 0.655; N -2.242 -2.188 3.224; N -3.212 -1.802 2.908"}}], "notes_on_the_results": {"doubts": ["ωB97M-V lies 0.63 eV outside the other functionals' range for e⁻ + W(CO)5(N2) → W(CO)4(N2)⁺ + CO + 2 e⁻ (and over 0.3 eV for the vertical ionisation energy, the adiabatic ionisation energy and 1 more threshold), so the main value is unsure. In smaller compounds of transition metals where it did so, CCSD(T) usually lay towards the others."]}, "run_times": ["ωB97X-D3(BJ) relaxations of a neutral species, with its vibrations, and its single points in four functionals and with spin–orbit coupling, and its ions at that structure, its Hartree–Fock orbitals and its dipole in small fields, in PySCF, 3 runs (11 to 13 atoms): 1,349 to 2,556 s each on 16 vCPUs (AMD EPYC).", "search over the ions' shapes, conformers and spins, with the learned potential OrbMol-v2, 3 runs (11 to 13 atoms): 50 to 85 s each on 4 vCPUs (AMD EPYC).", "ωB97X-D3(BJ) relaxations of a cation, with its vibrations, and its single points in four functionals and with spin–orbit coupling, in PySCF, 3 runs (11 to 13 atoms): 1,494 to 2,132 s each on 16 vCPUs (AMD EPYC).", "ωB97X-D3(BJ) relaxations of an anion, with its vibrations, and its single points in four functionals and with spin–orbit coupling, in PySCF, 3 runs (11 to 13 atoms): 1,757 to 4,456 s each on 16 vCPUs (AMD EPYC, Intel Xeon).", "ωB97X-D3(BJ) relaxations of a neutral species, with its vibrations, and its single points in four functionals and with spin–orbit coupling, and its ions at that structure, its Hartree–Fock orbitals and its dipole in small fields, in PySCF, 2 runs (2 atoms): 21 to 27 s each on 4 vCPUs (AMD EPYC).", "ωB97X-D3(BJ) relaxations of a cation, with its vibrations, and its single points in four functionals and with spin–orbit coupling, in PySCF, 2 runs (2 atoms): 26 to 27 s each on 4 vCPUs (AMD EPYC).", "ωB97X-D3(BJ) relaxations of an anion, in PySCF, 2 runs (2 atoms): 14 s each on 4 vCPUs (AMD EPYC)."]}